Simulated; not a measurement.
{"formula": "Y2WO6", "space_group": "P2/c", "property": "core-level binding energy in X-ray photoemission", "of": {"line": "Y 3d5/2"}, "method": {"name": "HSE06 without the valence electrons' spin–orbit coupling, with a core electron taken out of one atom in a supercell of 72 atoms, and the valence electrons relaxed (ΔSCF)", "program": "dft", "known_error": "In our tests without moments, this calculation in HSE06 put 15 measured lines of elements past Ti too low by 0.4 to 2.8 eV, so only differences between one element's crystals should be set against measurements."}, "notes": ["The hole leaves the supercell charged. The DFT code adds 0.47 eV for its periodic images, with the electrons' permittivity of 4.3 to 4.7 that it gives in r²SCAN.", "Counted from the valence band's top, an energy tells as much of that top as of the atom's charge, and a spectrum that is counted from the Fermi level would lie higher.", "The sites of Y are numbered as the structure lists them, and a value without a site is the mean over its atoms.", "The energies are the calculation's own, with no measured line to set their scale. In the supercell, the DFT code's search for a lower state of the electrons was off. Satellites, vibrations and surfaces are left out.", "The remaining notes are on the crystal's structure and ground state.", "In a wide-gap oxide of Ti, V, Nb, Ta, Mo or W, the gap in r²SCAN is typically 0 to 15% below the measured edge of absorption, by our tests."], "values": {"binding_energy_from_the_valence_band_top_eV": 153.06, "binding_energy_from_the_valence_band_top_by_site_eV": {"Y1": 153.45, "Y2": 152.89, "Y3": 152.94}, "counted_from": "the valence band's top"}, "structure": {"cell": {"a": 7.621, "b": 5.339, "c": 11.363, "beta": 104.45}, "sites": [["Y", "2e", 0, 0.182, 0.25], ["Y", "2f", 0.5, 0.2374, 0.25], ["Y", "4g", 0.2985, 0.3113, 0.9222], ["W", "4g", 0.221, 0.2469, 0.613], ["O", "4g", 0.0094, 0.1418, 0.8883], ["O", "4g", 0.1346, 0.3482, 0.4525], ["O", "4g", 0.2103, 0.4872, 0.2281], ["O", "4g", 0.2849, 0.037, 0.7712], ["O", "4g", 0.3516, 0.0208, 0.0702], ["O", "4g", 0.437, 0.4627, 0.6036]], "relaxed_in": "r²SCAN", "starting_structure": "a calculated one from the Materials Project"}, "ground_state": {"method": "r²SCAN", "program": "dft", "energy_above_hull_meV_per_atom": 0, "magnetic_order": "none"}, "notes_on_the_results": {"notes": ["The same calculation in plain r²SCAN gives a mean of 155.09 eV. Part of that difference is the core's own, and alike in all of the element's crystals."]}, "run_times": {"this_property": ["HSE06 single point (36 atoms, 18 k-points): 43 s on 16 vCPUs (AMD EPYC).", "r²SCAN DFPT permittivity and Born charges with their ground state (36 atoms, 18 k-points, further k-points of its own for the field's response): 28 s on 16 vCPUs (AMD EPYC).", "pydefect, image-charge correction: 2 s on 4 vCPUs (AMD EPYC).", "HSE06 ΔSCF core-level binding energy from a ground state and a spin-polarised core-hole run, 3 runs (72 atoms, 9 k-points): 16 to 24 min each on 32 vCPUs (AMD EPYC), summing to 58 min.", "r²SCAN single point (36 atoms, 18 k-points): 14 s on 4 vCPUs (AMD EPYC).", "r²SCAN ΔSCF core-level binding energy from a ground state and a spin-polarised core-hole run, 3 runs (72 atoms, 9 k-points): 83 s to 1.7 min each on 16 vCPUs (AMD EPYC), summing to 4.5 min.", "Together these used 32 vCPU-hours."]}}